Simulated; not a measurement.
{"formula": "Hf2ZrNi2Rh2As4", "space_group": "Pm", "property": "plasma frequency and Fermi velocity", "method": {"name": "r²SCAN", "program": "The DFT code and BoltzTraP2 26.3.1", "known_error": "In our tests on 28 metals, its plasma frequencies missed the measured ones by 13% in the median and were mostly too high, most of all in the magnets Fe and FeSn, at 1.7 and 2.6 times the measured."}, "notes": ["BoltzTraP2 interpolated the bands from 310 irreducible k-points. The sums over the Fermi surface are at 300 K, without spin–orbit coupling. The plasma frequency is Drude's, unscreened. All electrons are taken to have one mean free path λ, which isn't calculated. Correlations that make electrons heavier are left out."], "structure": {"cell": {"a": 6.459, "b": 3.848, "c": 7.35, "beta": 90.33}, "sites": [["Hf", "1a", 0, 0, 0], ["Hf", "1b", 0.4532, 0.5, 0.5142], ["Zr", "1a", 0.5203, 0, 0.1448], ["Ni", "1a", 0.6059, 0, 0.7702], ["Ni", "1b", 0.3431, 0.5, 0.884], ["Rh", "1a", 0.1423, 0, 0.3881], ["Rh", "1b", 0.8153, 0.5, 0.257], ["As", "1a", 0.2345, 0, 0.712], ["As", "1a", 0.7622, 0, 0.4744], ["As", "1b", 0.218, 0.5, 0.1922], ["As", "1b", 0.7243, 0.5, 0.9167]], "relaxed_in": "r²SCAN", "starting_structure": "a calculated one from the Open Quantum Materials Database"}, "values": {"plasma_frequency_eV": 2.06, "rms_fermi_velocity_1e5_m_per_s": 2.02, "resistivity_times_mean_free_path_1e-16_ohm_m2": 25.9, "lowest_plasma_frequency_eV": 1.33, "highest_plasma_frequency_eV": 2.59, "resistivity_times_mean_free_path_along_best_axis_1e-16_ohm_m2": 17.4, "resistivity_times_mean_free_path_along_worst_axis_1e-16_ohm_m2": 54.3}, "ground_state": {"method": "r²SCAN", "program": "dft", "energy_above_hull_meV_per_atom": 73, "magnetic_order": "none"}, "notes_on_the_results": {"notes": ["The plasma frequency is 2.59 eV along b, 2.05 at 6° from a and 1.33 at 6° from the normal to the ab plane, with a root mean square of 2.06. On their own k-mesh, these sums have 0.66 states per eV and atom at the Fermi level.", "The resistivity times λ is 17.4 × 10⁻¹⁶ Ω m² along b, 25.0 at 13° from a and 54.3 at 13° from the normal to the ab plane, with a harmonic mean of 25.9."]}, "run_times": {"this_property": ["r²SCAN single point with band energies, 3 runs (11 atoms, 240 k-points): from 23 s (bands at 120 k-points) to 45 s (bands at 320 k-points) on 16 vCPUs (AMD EPYC), summing to 1.7 min.", "BoltzTraP2, band interpolation and Boltzmann transport, 2 runs (11 atoms, 5 bands): 4 s (120 irreducible k-points) and 4 s (310 irreducible k-points) on 4 vCPUs (AMD EPYC).", "Together these used 27 vCPU-minutes."]}}